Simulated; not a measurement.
{"formula": "Tl4Dy3TmS8", "space_group": "R-3m", "property": "orbital make-up of the electronic states", "method": {"name": "r²SCAN+rVV10, with Löwdin's projections of the states", "program": "our DFT code", "known_error": "In our tests on 61 crystals, our DFT code and VASP agreed within 0.05 eV on a centre and 1 point on a share nine times in ten, but another choice of orbitals often changes a share by 10 to 60% of itself, and typically moves a centre by 0.1 eV, or by 0.3 for an early metal's d and 0.7 for a metal's p."}, "notes": ["Our DFT code projects the states on free atoms' orbitals, made orthogonal by Löwdin's method, and our own script averages over energy, so counts and shares are approximate.", "A shell's centre is the mean energy of the middle 80% of its filled states, over all its element's atoms, and its marks are the means around their 10% and 90% points. Its count includes its share of the bonds, so a formally empty shell has one too.", "Energies are from the valence-band top, and states are counted down to −17 eV. A shell may have gaps between its marks, so its centre is a mean and needn't be a level. Weight in a distant band can pull a mark far out, and the centre too.", "The shares of the highest filled and the lowest empty state are means over any states that are degenerate with them. Those within 0.3 eV can differ, since a flatter band nearby can outweigh that state.", "The rest of the states lies in shells that aren't named, such as most elements' outer s, or in no orbital, as between the atoms. Most metals' empty p shells aren't projected on, so their neighbours' counts and shares take in part of that weight.", "The d shells of Dy and Tm are wide enough to take in part of the neighbours' states, so their weight in the filled states can be too high.", "These states are calculated without spin–orbit coupling, which would split Tl 6p.", "The remaining notes are on the crystal's structure and ground state.", "Dy and Tm are calculated as trivalent, with their 4f electrons held in the core, so those moments and levels are left out. Their PAW files are pslibrary's, regenerated with an added f projector that was set by agreement with VASP.", "Tm's empty 4f level may really lie below the conduction band, and narrow the gap.", "The gap in r²SCAN+rVV10 is typically 20 to 30% too narrow, by our tests.", "With spin–orbit coupling a gap in r²SCAN+rVV10 is usually too narrow, so it needn't be nearer the real one than the gap without.", "The ground state's values with spin–orbit coupling are our DFT code's without it, plus the changes that VASP finds in r²SCAN, since our DFT code can't add it with our PAW files that hold 4f electrons in the core."], "caution": "The crystal's structure or ground state is in some doubt; see the notes after the results.", "structure": {"cell": {"a": 7.938, "c": 22.381}, "sites": [["Tl", "3a", 0, 0, 0], ["Tl", "9e", 0.5, 0, 0], ["Dy", "9d", 0.5, 0, 0.5], ["Tm", "3b", 0, 0, 0.5], ["S", "6c", 0, 0, 0.2334], ["S", "18h", 0.1651, 0.8349, 0.5663]], "relaxed_in": "r²SCAN+rVV10", "starting_structure": "a calculated one from the Alexandria database"}, "values": {"filled_shells": {"Tl 6s": {"electrons_per_atom": 1.9, "centre_eV": -4.63, "lower_mark_eV": -6.3, "upper_mark_eV": -1.4}, "Tl 6p": {"electrons_per_atom": 0.9, "centre_eV": null, "lower_mark_eV": null, "upper_mark_eV": -2.3}, "Dy 5d": {"electrons_per_atom": 1.8, "centre_eV": null, "lower_mark_eV": null, "upper_mark_eV": -1.8}, "Tm 5d": {"electrons_per_atom": 1.8, "centre_eV": null, "lower_mark_eV": null, "upper_mark_eV": -1.8}, "S 3p": {"electrons_per_atom": 4.7, "centre_eV": -2.65, "lower_mark_eV": -4.3, "upper_mark_eV": -1.4}}, "shares_within_0.3_eV_of_the_valence_band_top_percent": {"S 3p": 76, "Tl 6s": 20, "Dy 5d": 1, "Tl 6p": 1, "the rest": 2}, "shares_within_0.3_eV_of_the_conduction_band_bottom_percent": {"Tl 6p": 56, "S 3p": 13, "Dy 5d": 12, "Tm 5d": 4, "Tl 6s": 1, "the rest": 14}, "shares_of_the_highest_filled_state_percent": {"S 3p": 78, "Tl 6s": 20, "the rest": 2}, "shares_of_the_lowest_empty_state_percent": {"Tl 6p": 68, "S 3p": 18, "the rest": 14}}, "ground_state": {"method": "r²SCAN+rVV10", "program": "our DFT code", "energy_above_hull_meV_per_atom": 1, "magnetic_order_without_4f_moments": "none"}, "notes_on_the_results": {"notes": ["Part of Tl 6p lies far down, among the s bands, which pull its lower mark down to −12.5 eV, and can pull its centre too, which comes out at −5.16 eV, so neither is given as a value.", "Part of Dy 5d lies far down, among the s bands, which pull its lower mark down to −12.4 eV, and can pull its centre too, which comes out at −4.06 eV, so neither is given as a value.", "Part of Tm 5d lies far down, among the s bands, which pull its lower mark down to −12.5 eV, and can pull its centre too, which comes out at −4.16 eV, so neither is given as a value.", "The remaining notes are on the crystal's structure and ground state.", "The ground state's band edges weren't searched for again with spin–orbit coupling, so its gap with that may be too wide."]}, "run_times": {"this_property": ["Our DFT code, r²SCAN+rVV10 single point with density of states (16 atoms, 4×4×4 k-mesh, 9×9×9 k-mesh for the density of states): 22 s on 16 vCPUs (AMD EPYC)."]}}